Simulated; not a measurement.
{"material": "amorphous Si₀.₆Y₀.₄O₁.₈ on 3C-SiC", "family": "amorphous insulators on silicon, germanium and other cubic channels", "design": {"channel": "3C-SiC", "host": "Si", "guest": "Y", "share": 0.4, "nitrogen": 0}, "what": "one cell of amorphous Si₀.₆Y₀.₄O₁.₈", "formula": "Y16O72Si24", "method": "Quenched from the melt with the learned potential PET-MAD, which also gave the vibrations, and relaxed with its cell in r²SCAN (our DFT code). The gap with vibrations is from one snapshot, so its difference from the gap at rest is noisy. A gap is at Γ. It passes over one filled level for every 20 anions, and up to as many empty ones that are spread over fewer than ten atoms. The optical permittivity is from r²SCAN in VASP.", "check_against_measurements": {"summary": "This method failed its check, against internal photoemission from one group on 12 channels and photoemission from seven groups on silicon. Between channels, a change in the insulator's conduction edge over the channel's valence edge was 0.68 eV off (root mean square), where 0.5 was allowed and predicting no change gives 0.70. A change of insulator was 0.69 eV off for electrons, against 0.64, and 0.87 for holes, against 0.92. Without silica, both were about twice as far off as predicting no change. Against internal photoemission, the conduction edges of insulators other than silica lay 0.5 eV too low on silicon, on average, and 0.5 eV too high on germanium. Barriers for holes were 0.7 eV too high on average, and Al₂O₃'s and HfO₂'s on silicon 0.9 to 2.3 eV too high. Nine of the alloy channels weren't compared, SiGe among them. The channel's gap, which the barrier for electrons subtracts, is unchecked, as are the density, the permittivity and the bonds.", "properties": {}}, "caveats": ["By our own rule, a cell is partly crystallised if its cations' strongest Bragg peak is over half a perfect crystal's. Glassy ones have 0.15 to 0.4 of it, and some lie between.", "The hybrid's gaps of these glasses can miss those of real films by about 2 eV either way. Silica's is 9.9 eV against a measured 8.9 (Afanas'ev and Stesmans, 2000)."], "quench_ps": 13.8, "partly_crystallised": false, "density_g_cm3": 3.348, "optical_permittivity_zz": 2.729, "gap_ev": {"r2scan": 4.968, "hse06": 6.025, "dielectric_dependent_pbe0": 7.878, "dielectric_dependent_pbe0_with_vibrations": 7.536}, "cations": {"Si": {"anions_around": 4.0, "median_bond_angstrom": 1.623}, "Y": {"anions_around": 6.5, "median_bond_angstrom": 2.311}}, "largest_force_left_ev_angstrom": 0.019, "structure_from_learned_potential": {"lattice_angstrom": [[11.777, 0.0, 0.0], [0.0, 11.777, 0.0], [0.0, 0.0, 11.777]], "sites_fractional": [["O", 0.9699, 0.8192, 0.8336], ["O", 0.2735, 0.6925, 0.5282], ["O", 0.7491, 0.425, 0.6893], ["O", 0.6043, 0.6651, 0.303], ["Si", 0.2375, 0.4554, 0.3892], ["Si", 0.422, 0.1639, 0.6081], ["Si", 0.5974, 0.7548, 0.8072], ["Si", 0.9246, 0.4509, 0.197], ["O", 0.1594, 0.2446, 0.8619], ["O", 0.0401, 0.9744, 0.1559], ["O", 0.3343, 0.5663, 0.9369], ["Y", 0.1968, 0.1177, 0.7346], ["O", 0.398, 0.9663, 0.1954], ["O", 0.3668, 0.8252, 0.9465], ["O", 0.9061, 0.5745, 0.1445], ["Y", 0.8277, 0.1054, 0.4784], ["Si", 0.6258, 0.6809, 0.4368], ["O", 0.032, 0.7582, 0.0818], ["O", 0.2178, 0.8396, 0.1545], ["Si", 0.9525, 0.9565, 0.8312], ["O", 0.5501, 0.066, 0.9375], ["Si", 0.6446, 0.9332, 0.4739], ["O", 0.1228, 0.2651, 0.6328], ["Si", 0.6732, 0.7954, 0.0552], ["O", 0.4088, 0.7427, 0.2073], ["O", 0.5913, 0.6824, 0.0826], ["Si", 0.218, 0.2387, 0.9837], ["O", 0.9036, 0.2758, 0.7541], ["O", 0.5198, 0.6448, 0.8283], ["O", 0.1465, 0.1451, 0.0618], ["O", 0.5192, 0.4184, 0.8245], ["O", 0.9654, 0.6166, 0.7203], ["O", 0.1603, 0.9084, 0.5571], ["Si", 0.1806, 0.4337, 0.1554], ["O", 0.6338, 0.3612, 0.2858], ["O", 0.9931, 0.0593, 0.522], ["O", 0.9436, 0.428, 0.5357], ["O", 0.2511, 0.3899, 0.2703], ["O", 0.8457, 0.2193, 0.331], ["Si", 0.3323, 0.8544, 0.2395], ["Y", 0.109, 0.7559, 0.457], ["Y", 0.5231, 0.2454, 0.8807], ["O", 0.4681, 0.5298, 0.1702], ["Y", 0.2983, 0.6056, 0.763], ["O", 0.328, 0.0619, 0.5997], ["O", 0.3208, 0.9957, 0.8273], ["O", 0.9569, 0.6425, 0.47], ["O", 0.3241, 0.7927, 0.7172], ["Y", 0.5033, 0.5177, 0.9812], ["O", 0.34, 0.2676, 0.6696], ["Y", 0.2366, 0.6898, 0.0229], ["Si", 0.9149, 0.6826, 0.0621], ["Y", 0.5734, 0.0285, 0.247], ["O", 0.0425, 0.804, 0.3006], ["O", 0.0023, 0.0204, 0.9432], ["O", 0.2641, 0.361, 0.4849], ["O", 0.5731, 0.3396, 0.0515], ["Y", 0.3491, 0.8872, 0.5367], ["Si", 0.3823, 0.613, 0.5106], ["O", 0.8059, 0.7622, 0.0811], ["Y", 0.5858, 0.5103, 0.6808], ["Si", 0.6007, 0.2834, 0.1738], ["O", 0.9232, 0.1528, 0.1175], ["Si", 0.0782, 0.8469, 0.1806], ["O", 0.6934, 0.9903, 0.5877], ["O", 0.7101, 0.0016, 0.3713], ["O", 0.5703, 0.4158, 0.5089], ["Y", 0.7418, 0.3935, 0.4564], ["O", 0.7025, 0.1824, 0.162], ["O", 0.9303, 0.6301, 0.9366], ["O", 0.7635, 0.2439, 0.576], ["Y", 0.8366, 0.7063, 0.6027], ["Si", 0.0353, 0.9531, 0.592], ["O", 0.0446, 0.9954, 0.7287], ["O", 0.6305, 0.9007, 0.1271], ["Si", 0.8329, 0.2227, 0.1949], ["O", 0.3483, 0.1945, 0.9716], ["O", 0.8268, 0.987, 0.8017], ["O", 0.1988, 0.4599, 0.6851], ["Si", 0.7751, 0.2892, 0.7104], ["Si", 0.234, 0.343, 0.6208], ["Y", 0.4681, 0.3405, 0.3799], ["Si", 0.9814, 0.5136, 0.4385], ["Si", 0.3765, 0.8698, 0.816], ["Si", 0.0044, 0.6856, 0.8325], ["O", 0.0494, 0.3989, 0.1817], ["O", 0.1186, 0.5211, 0.4056], ["O", 0.7124, 0.5911, 0.4945], ["O", 0.6825, 0.7146, 0.7082], ["Si", 0.5144, 0.6521, 0.1986], ["O", 0.2838, 0.8519, 0.3653], ["O", 0.5125, 0.9363, 0.4384], ["Y", 0.008, 0.4078, 0.708], ["O", 0.6927, 0.2202, 0.7962], ["O", 0.4664, 0.196, 0.4849], ["O", 0.5172, 0.8698, 0.7746], ["O", 0.6906, 0.7993, 0.4703], ["Si", 0.0258, 0.0774, 0.0667], ["O", 0.4061, 0.5421, 0.6235], ["O", 0.9579, 0.8414, 0.5736], ["O", 0.3531, 0.533, 0.399], ["O", 0.2226, 0.3597, 0.0495], ["Y", 0.6519, 0.031, 0.777], ["O", 0.4968, 0.6895, 0.4911], ["O", 0.1389, 0.6706, 0.8577], ["Y", 0.3958, 0.0177, 0.0076], ["O", 0.1893, 0.567, 0.1453], ["O", 0.5085, 0.1385, 0.7092], ["O", 0.4977, 0.205, 0.2257], ["O", 0.9015, 0.4701, 0.3331], ["O", 0.6656, 0.8051, 0.9169], ["O", 0.8386, 0.3557, 0.1512]]}, "structure_after_r2scan": {"lattice_angstrom": [[11.652, 0.372, 0.038], [0.372, 11.855, -0.19], [0.038, -0.19, 11.679]], "sites_fractional": [["O", 0.9979, 0.8244, 0.8342], ["O", 0.263, 0.6807, 0.5428], ["O", 0.7692, 0.4035, 0.682], ["O", 0.6005, 0.6371, 0.3134], ["Si", 0.2401, 0.454, 0.3799], ["Si", 0.4262, 0.1475, 0.5905], ["Si", 0.6092, 0.7618, 0.8152], ["Si", 0.9218, 0.4715, 0.189], ["O", 0.1735, 0.2366, 0.8575], ["O", 0.0498, 0.9936, 0.1685], ["O", 0.3529, 0.5889, 0.9149], ["Y", 0.1905, 0.1062, 0.7283], ["O", 0.3642, 0.9724, 0.2196], ["O", 0.3613, 0.8342, 0.9658], ["O", 0.894, 0.5975, 0.1468], ["Y", 0.8309, 0.0895, 0.4415], ["Si", 0.6188, 0.6703, 0.446], ["O", 0.0141, 0.7784, 0.0945], ["O", 0.207, 0.8268, 0.1729], ["Si", 0.9617, 0.9593, 0.8461], ["O", 0.5629, 0.0593, 0.9187], ["Si", 0.6506, 0.9222, 0.4739], ["O", 0.1303, 0.2541, 0.6211], ["Si", 0.6509, 0.8179, 0.074], ["O", 0.4133, 0.7502, 0.2293], ["O", 0.5948, 0.6959, 0.099], ["Si", 0.2327, 0.235, 0.9805], ["O", 0.92, 0.2496, 0.7401], ["O", 0.5889, 0.6294, 0.8198], ["O", 0.1653, 0.1503, 0.0653], ["O", 0.5189, 0.4076, 0.8184], ["O", 0.9521, 0.6201, 0.7292], ["O", 0.1575, 0.9067, 0.577], ["Si", 0.1854, 0.4417, 0.1429], ["O", 0.6261, 0.3599, 0.2742], ["O", 0.9883, 0.0516, 0.5158], ["O", 0.951, 0.43, 0.5254], ["O", 0.2562, 0.3927, 0.2563], ["O", 0.8448, 0.2327, 0.3183], ["Si", 0.3182, 0.8537, 0.2564], ["Y", 0.1038, 0.7609, 0.46], ["Y", 0.5263, 0.2331, 0.8671], ["O", 0.4651, 0.5406, 0.1527], ["Y", 0.273, 0.5977, 0.7519], ["O", 0.3255, 0.0577, 0.5897], ["O", 0.3164, 0.9939, 0.8296], ["O", 0.9538, 0.6484, 0.4706], ["O", 0.2982, 0.7828, 0.7411], ["Y", 0.5175, 0.518, 0.9695], ["O", 0.355, 0.2665, 0.6455], ["Y", 0.2384, 0.6944, 0.0201], ["Si", 0.8955, 0.7122, 0.0755], ["Y", 0.5186, 0.0375, 0.2981], ["O", 0.0241, 0.8334, 0.3163], ["O", 0.03, 0.0198, 0.9499], ["O", 0.2633, 0.3546, 0.4693], ["O", 0.5641, 0.3362, 0.0397], ["Y", 0.3469, 0.8738, 0.5575], ["Si", 0.3795, 0.6062, 0.5145], ["O", 0.7869, 0.7981, 0.1094], ["Y", 0.5925, 0.4821, 0.6775], ["Si", 0.6007, 0.2801, 0.1593], ["O", 0.9418, 0.1768, 0.1079], ["Si", 0.0676, 0.8614, 0.1938], ["O", 0.7218, 0.9797, 0.5742], ["O", 0.6925, 0.9867, 0.3604], ["O", 0.5825, 0.3891, 0.5063], ["Y", 0.7578, 0.3807, 0.4464], ["O", 0.718, 0.1982, 0.1352], ["O", 0.8988, 0.6685, 0.9432], ["O", 0.781, 0.2275, 0.5553], ["Y", 0.8332, 0.716, 0.6082], ["Si", 0.0259, 0.9543, 0.5992], ["O", 0.0277, 0.0072, 0.7321], ["O", 0.5802, 0.9243, 0.1338], ["Si", 0.8384, 0.2434, 0.1795], ["O", 0.3656, 0.1883, 0.9744], ["O", 0.8295, 0.9858, 0.8441], ["O", 0.1902, 0.4493, 0.6726], ["Si", 0.7898, 0.2645, 0.6948], ["Si", 0.2356, 0.3324, 0.6062], ["Y", 0.4741, 0.3328, 0.3785], ["Si", 0.9823, 0.5199, 0.4341], ["Si", 0.3621, 0.8626, 0.8303], ["Si", 0.993, 0.6885, 0.8428], ["O", 0.0506, 0.4208, 0.1663], ["O", 0.1197, 0.5259, 0.3977], ["O", 0.6987, 0.5835, 0.5199], ["O", 0.7037, 0.7934, 0.7233], ["Si", 0.5144, 0.652, 0.203], ["O", 0.2743, 0.8447, 0.3855], ["O", 0.5114, 0.9299, 0.468], ["Y", 0.9992, 0.3957, 0.7009], ["O", 0.7002, 0.2037, 0.7733], ["O", 0.4683, 0.1676, 0.4583], ["O", 0.4971, 0.8477, 0.7777], ["O", 0.6889, 0.7849, 0.465], ["Si", 0.0457, 0.0877, 0.0707], ["O", 0.4115, 0.5357, 0.6247], ["O", 0.9559, 0.8423, 0.5805], ["O", 0.3563, 0.5257, 0.3994], ["O", 0.2279, 0.3637, 0.0349], ["Y", 0.6665, 0.0085, 0.7657], ["O", 0.4847, 0.691, 0.4965], ["O", 0.1225, 0.6429, 0.876], ["Y", 0.4264, 0.013, 0.0185], ["O", 0.1983, 0.5729, 0.1376], ["O", 0.5172, 0.1189, 0.6875], ["O", 0.5036, 0.2007, 0.2148], ["O", 0.9004, 0.4817, 0.3281], ["O", 0.6463, 0.8202, 0.9359], ["O", 0.8385, 0.3774, 0.1437]]}, "run_times": ["r²SCAN and HSE06 on the channel's crystal in our DFT code (8 atoms): 9 s on 16 vCPUs (AMD EPYC).", "melt, quench and vibrations of the glass with PET-MAD, 6 runs (112 atoms): 1,840 to 2,457 s each on 4 vCPUs (AMD EPYC).", "r²SCAN relaxation of the glass in our DFT code, 6 runs (112 atoms): 93 to 392 s each on 16 vCPUs (AMD EPYC, Intel Xeon).", "levels of the glass in our DFT code, once with HSE06 and twice with dielectric-dependent PBE0, 6 runs (112 atoms): 180 to 493 s each on 16 vCPUs (AMD EPYC, Intel Xeon).", "melt and quench of the insulator on the channel with PET-MAD, 10 runs (234 atoms): 1,128 to 1,567 s each on 16 vCPUs (AMD EPYC).", "r²SCAN relaxation of the stack in our DFT code, 10 runs (234 atoms): 71 to 448 s each on 16 vCPUs (AMD EPYC, Intel Xeon)."]}